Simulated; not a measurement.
{"formula": "SrAgP", "space_group": "P6_3/mmc", "property": "point defect", "of": {"defect": "La on Sr's site"}, "method": {"name": "r²SCAN supercell at one k-point, searched from several starting structures in PBEsol, corrected for its size, and set against HSE06's band edges", "program": "VASP 6.6.1, with our DFT code for the band edges and the permittivity, and pydefect 0.10.1 for the correction", "known_error": "Twenty donors' levels were 0.15 eV from measured ones on average, but the seven deeper than 0.1 eV were 0.4 off and the worst 1.4; formation energies were 0.5 eV off for Schottky and Frenkel pairs, nearly all in halides, and a like calculation of neutral oxygen vacancies was 0.8 eV off."}, "notes": ["Charges from +1 to −3 were calculated, in a supercell of 48 atoms whose images lie 11.3 Å apart. There, at one mean-value k-point, away from Γ, VASP relaxed 20 defect structures with PBEsol, and then, with r²SCAN, the best at each charge that the defect held. A relaxation stops, often at its first step in the second functional, once it is predicted to gain under 4 meV more in the first or 8 meV in the second, and that gain is counted. One that runs out of steps may have up to 50 meV left. The size correction (after Kumagai and Oba) uses a static permittivity of 20 to 24 by axis.", "Only the nearest neighbours are listed, so longer bonds may be left out."], "caution": "Some of these results are doubtful; see the notes after them.", "values": {"host_band_gap_eV": 0.89, "stable_charges": [1, 0], "transition_levels": [{"charges": "+1/0", "above_valence_band_eV": null, "below_conduction_band_eV": null}], "formation_energy_with_fermi_level_at_valence_band_top_eV": {"+1": 0.55, "0": null}, "formation_energy_with_fermi_level_in_mid_gap_eV": 1.0, "growth_for_these_energies": {"favours_the_defect": "most", "chemical_potentials_from_elements_at_0_K_eV": {"La": -3.41, "Sr": -2.44}, "in_equilibrium_with": ["elemental Ag", "solid LaP from the Materials Project"]}, "unpaired_electrons": {"+1": 0, "0": 1}}, "structure": {"cell": {"a": 4.407, "c": 8.321}, "sites": [["Sr", "2a", 0, 0, 0], ["Ag", "2c", "1/3", "2/3", 0.25], ["P", "2d", "1/3", "2/3", 0.75]], "relaxed_in": "r²SCAN", "starting_structure": "a measured one from the Crystallography Open Database"}, "ground_state": {"method": "r²SCAN", "program": "our DFT code", "energy_above_hull_meV_per_atom": 0, "magnetic_order": "none"}, "notes_on_the_results": {"notes": ["Aligned by the mean electrostatic potential, HSE06's valence-band top lies 0.28 eV below r²SCAN's, and its conduction-band bottom 0.03 eV above r²SCAN's, whose gap is 0.58 eV with the supercell's settings. Unless it is said below, a deep level stays put while those edges move, so its depth changes by that edge's shift.", "At a charge of 0 the electron has a wide orbital made of the band's own states, so that electron's energy is counted from the conduction-band bottom, and moves with it from r²SCAN to HSE06.", "At a charge of +1, it has 6 P at 3.19 Å, 6 Ag at 3.28 Å and 8 Sr at 4.15 to 4.44 Å, where Sr had 6 Ag at 3.29 Å, 6 P at 3.29 Å and 8 Sr at 4.16 to 4.41 Å. At a charge of 0, with one unpaired electron and 35% of the atoms' spin on one La, it has 6 P at 3.23 to 3.25 Å, 6 Ag at 3.27 to 3.30 Å and 8 Sr at 4.17 to 4.41 Å, where Sr had 6 Ag at 3.29 Å, 6 P at 3.29 Å and 8 Sr at 4.16 to 4.41 Å.", "Where La has a partly filled d or f shell, its levels are less sure, since r²SCAN misplaces such a shell. At a charge of −1 the extra electrons spread widely from each of the search's usual starting structures that settled in PBEsol, whose conduction band lies too low. So four distorted starting structures were relaxed again at a k-point where that band lies 0.13 eV higher. None gave a settled structure with those electrons localised in the gap. A DX centre isn't ruled out.", "These further numbers aren't settled. A state at a charge of −1 isn't counted, since a carrier is too loosely held for this method to be trusted on its energy. If it is counted, then by r²SCAN's own states, at +1, 0, −1, −2 and −3, (0/−1) lies 0.01 eV below the conduction-band bottom. A carrier in a wide orbital is counted from its band edge there, and moves with it from r²SCAN to HSE06. The energy of so spread an electron depends on the cell. At its one k-point, the perfect crystal's lowest empty level lies 0.20 eV above the conduction-band bottom.", "At a charge of 0 the electron settles on La, whose empty 4f levels r²SCAN puts too low, so that charge's energy and levels aren't settled.", "These numbers aren't settled, and are only for information. With the Fermi level at the valence-band top, the formation energy came out at 1.35 eV at a charge of 0. Counted from the valence-band top, the runs put the level (+1/0) at 0.80 eV.", "With the Fermi level at the valence-band top, the formation energy is 3.39 eV at a charge of −2 and 4.72 eV at −3. By these runs those charges are never stable, and in a larger cell the defect may not keep them.", "The remaining notes are on the crystal's structure and ground state.", "At its size, the gap in r²SCAN is typically 20 to 40% too narrow, by our tests, and can be under half the real one."]}, "run_times": {"this_property": ["Our DFT code, r²SCAN single point (6 atoms, 75 k-points): 5 s on 4 vCPUs (AMD EPYC).", "Our DFT code, HSE06 single point with band energies (6 atoms, 144 k-points, bands at 1 k-point): 20 s on 16 vCPUs (AMD EPYC).", "Our DFT code, r²SCAN single point with band energies (6 atoms, 196 k-points, bands at 4 k-points): 8 s on 4 vCPUs (AMD EPYC).", "Our DFT code, r²SCAN DFPT Γ-point phonons, permittivity and Born charges with their ground state (6 atoms, 405 k-points, further k-points of its own for the field's response): 49 s on 16 vCPUs (AMD EPYC).", "pydefect, finite-size charge corrections, 23 runs: 1 to 3 s each on 4 vCPUs (AMD EPYC), summing to 50 s.", "Its runs, timed or not, include those on the perfect crystal, and any on an element, but not those behind its hull of competing phases."]}}